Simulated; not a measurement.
{"formula": "Cs3InBi2", "space_group": "Ibam", "property": "electric field gradients and quadrupole couplings", "method": {"name": "r²SCAN+rVV10", "program": "dft", "known_error": "In our tests on 74 crystals, 83 quadrupole couplings of various elements lay typically 10% from the measured ones, and within 25% four times in five, though small ones can be far off."}, "notes": ["The gradients are for atoms at rest. Vzz is the tensor's principal value of largest size. A coupling is the size of eQVzz/h, for the isotope's tabulated quadrupole moment Q (Stone, IAEA, INDC(NDS)-0833, 2021, and for Bi arXiv:2503.19488). A site's number counts its element's sites in the structure's order. The gradients are calculated with harder PAW data than usual, which can change the gradients at elements other than Bi by about a tenth.", "Spin–orbit coupling is left out, which can move the gradients at and beside In and Bi. In our tests it moved some heavy elements' by next to nothing, and Bi's in Bi₂Se₃ by over half.", "The remaining notes are on the crystal's structure and ground state.", "The ground state's two gaps alone don't show whether spin–orbit coupling has inverted the bands.", "Without spin–orbit coupling, the gap in r²SCAN+rVV10 of a compound of Pb, Bi or Po can be far wider than the real one, as it is in PbTe and Bi₂Te₃.", "With spin–orbit coupling a gap in r²SCAN+rVV10 is usually too narrow, unless the bands are inverted, so it needn't be nearer the real one than the gap without."], "caution": "Some of these results are doubtful; see the notes after them.", "values": {"sites": {"Cs1": {"Vzz_1e21_V_per_m2": -12.4, "asymmetry": 0.19, "isotope": "133Cs", "quadrupole_coupling_size_MHz": 1.03, "highest_NQR_line_MHz": 0.22}, "Cs2": {"Vzz_1e21_V_per_m2": -8.71, "asymmetry": 0.67, "isotope": "133Cs", "quadrupole_coupling_size_MHz": 0.722, "highest_NQR_line_MHz": 0.148}, "In": {"Vzz_1e21_V_per_m2": -0.49, "asymmetry": 0.95, "isotope": "115In", "quadrupole_coupling_size_MHz": 9.18, "highest_NQR_line_MHz": 1.41}, "Bi": {"Vzz_1e21_V_per_m2": -61.7, "asymmetry": 0.14, "Vzz_axis": "at 88° to its shortest bond (to In)", "isotope": "209Bi", "quadrupole_coupling_size_MHz": 629, "highest_NQR_line_MHz": 105}}}, "structure": {"cell": {"a": 9.006, "b": 16.504, "c": 7.787}, "sites": [["Cs", "4a", 0, 0, 0.25], ["Cs", "8j", 0.2205, 0.3311, 0], ["In", "4b", 0.5, 0, 0.25], ["Bi", "8j", 0.1806, 0.5977, 0]], "relaxed_in": "r²SCAN+rVV10", "starting_structure": "a calculated one from the Alexandria database"}, "ground_state": {"method": "r²SCAN+rVV10", "program": "dft", "energy_above_hull_meV_per_atom": 16, "magnetic_order": "none"}, "notes_on_the_results": {"notes": ["Among the atoms of Bi, Vzz lies along 2 different directions.", "By Löwdin's projections, Bi's p orbital along the axis of Vzz holds 1.41 electrons, and the two across it 1.13 each on average. These counts move charge from anions to cations, so they compare only between sites with like neighbours, and to about 0.03 electron. In our tests such counts followed large changes of a gradient, but not always those of about 10%.", "Where the asymmetry is near 1, Vzz's sign and axis say little."]}, "run_times": {"this_property": ["r²SCAN+rVV10 single point with electric field gradients (12 atoms, 75 k-points, 800 eV cutoff): 2.8 min on 4 vCPUs (Intel Xeon).", "r²SCAN+rVV10 single point (12 atoms, 75 k-points): 67 s on 4 vCPUs (Intel Xeon).", "Together these used 16 vCPU-minutes."]}}